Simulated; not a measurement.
{"series": "A metal's adatom takes a ligand from the terrace and desorbs (the metal and its face: Re on Re(0001); the element that it takes: Br; its other ligands, which are O atoms: 0; the atoms of that element on the cell's terrace: 1)", "what_changes": "the atoms of that element that it already has", "about": "These values are gathered from the members' own records, and the series may have further members that aren't given here. A pair of members is compared in the methods that have both. The methods disagree on it if two put it in opposite orders, each by more than any stated margin, and it's otherwise too close to tell if one is within that margin. Signs are counted likewise. A percentage is null where the mean size is within the margin. Agreement between methods doesn't show that they're right.", "quantities": [{"quantity": "the barrier to the ligand's uptake, from the lowest earlier minimum, in eV", "methods_and_checks": ["Plane-wave PAW DFT on slabs in the DFT code, with no zero-point terms. A learned potential proposed the structures, r²SCAN+rVV10 converged them, and any other method is a single point on those. This sort of step hasn't been checked against measurements. In a related check of 14 measured bonds of H, O, Cl and I atoms to metals, r²SCAN+rVV10 overbound by a mean 12% (28% in the four with a halogen), where RPBE erred by 5%. RPBE has no dispersion term, so can put a state that dispersion binds, as it does a large adsorbed molecule, far too high. The methods' agreement is therefore also counted without it. Each member's path starts from just one arrangement. So a difference of several tenths of an eV, or as much as a barrier itself, may only reflect the side from which the ligand comes, or a missed path."], "members": [{"member": "0", "note": "Its own record lists a doubt. Its path ends 0.43 eV above the lowest adsorbed product found. ", "r²SCAN+rVV10": 0.52, "rev-vdW-DF2": 0.49, "RPBE": 0.44}, {"member": "1", "note": "Its own record lists a doubt. The barrier counts from before a move of 2.3 Å to the path's start, whose own saddle wasn't located. ", "r²SCAN+rVV10": 0.79, "rev-vdW-DF2": 0.7, "RPBE": 0.92}, {"member": "2", "note": "Its own record lists a doubt. It counts from a form of the surface 0.12 eV below the prepared one. The barrier counts from before a move of 1.5 Å to the path's start, whose own saddle wasn't located. Its path ends 0.25 eV above the lowest adsorbed product found. ", "r²SCAN+rVV10": 1.41, "rev-vdW-DF2": 1.3, "RPBE": 1.32}, {"member": "3", "note": "No path was found."}], "agreement": {"margin": 0.03, "all methods but RPBE": {"on_each_member's_sign": {"agree": 3, "disagree": 0}, "on_each_pair's_order": {"agree": 3, "disagree": 0}}, "all methods": {"on_each_member's_sign": {"agree": 3, "disagree": 0}, "on_each_pair's_order": {"agree": 3, "disagree": 0}}, "rev-vdW-DF2 against r²SCAN+rVV10": {"on_each_member's_sign": {"agree": 3, "disagree": 0}, "on_each_pair's_order": {"agree": 3, "disagree": 0}, "mean_difference": -0.0767, "mean_absolute_difference_as_percent_of_the_mean_size": 8.5, "mean_absolute_difference_in_changes_between_members_as_percent_of_their_mean_size": 9.0}, "RPBE against r²SCAN+rVV10": {"on_each_member's_sign": {"agree": 3, "disagree": 0}, "on_each_pair's_order": {"agree": 3, "disagree": 0}, "mean_difference": -0.0133, "mean_absolute_difference_as_percent_of_the_mean_size": 11.0, "mean_absolute_difference_in_changes_between_members_as_percent_of_their_mean_size": 24.7}}}, {"quantity": "the reaction energy of the ligand's uptake, to the lowest adsorbed product found, in eV", "methods_and_checks": ["Plane-wave PAW DFT on slabs in the DFT code, with no zero-point terms. A learned potential proposed the structures, r²SCAN+rVV10 converged them, and any other method is a single point on those. This sort of step hasn't been checked against measurements. In a related check of 14 measured bonds of H, O, Cl and I atoms to metals, r²SCAN+rVV10 overbound by a mean 12% (28% in the four with a halogen), where RPBE erred by 5%. RPBE has no dispersion term, so can put a state that dispersion binds, as it does a large adsorbed molecule, far too high. The methods' agreement is therefore also counted without it."], "members": [{"member": "0", "note": "Its own record lists a doubt.", "r²SCAN+rVV10": -0.05, "rev-vdW-DF2": -0.07, "RPBE": -0.45}, {"member": "1", "note": "Its own record lists a doubt.", "r²SCAN+rVV10": 0.26, "rev-vdW-DF2": 0.2, "RPBE": 0.33}, {"member": "2", "note": "Its own record lists a doubt. It counts from a form of the surface 0.12 eV below the prepared one.", "r²SCAN+rVV10": 1.01, "rev-vdW-DF2": 0.97, "RPBE": 0.91}, {"member": "3", "note": "No minimum of the adsorbed product was found."}], "agreement": {"margin": 0.03, "all methods but RPBE": {"on_each_member's_sign": {"agree": 3, "disagree": 0}, "on_each_pair's_order": {"agree": 3, "disagree": 0}}, "all methods": {"on_each_member's_sign": {"agree": 3, "disagree": 0}, "on_each_pair's_order": {"agree": 3, "disagree": 0}}, "rev-vdW-DF2 against r²SCAN+rVV10": {"on_each_member's_sign": {"agree": 3, "disagree": 0}, "on_each_pair's_order": {"agree": 3, "disagree": 0}, "mean_difference": -0.04, "mean_absolute_difference_as_percent_of_the_mean_size": 9.1, "mean_absolute_difference_in_changes_between_members_as_percent_of_their_mean_size": 3.8}, "RPBE against r²SCAN+rVV10": {"on_each_member's_sign": {"agree": 3, "disagree": 0}, "on_each_pair's_order": {"agree": 3, "disagree": 0}, "mean_difference": -0.143, "mean_absolute_difference_as_percent_of_the_mean_size": 43.2, "mean_absolute_difference_in_changes_between_members_as_percent_of_their_mean_size": 44.3}}}, {"quantity": "the desorption energy of the lowest adsorbed product found, in eV", "methods_and_checks": ["Plane-wave PAW DFT on slabs in the DFT code, with no zero-point terms. A learned potential proposed the structures, r²SCAN+rVV10 converged them, and any other method is a single point on those. This sort of step hasn't been checked against measurements. In a related check of 14 measured bonds of H, O, Cl and I atoms to metals, r²SCAN+rVV10 overbound by a mean 12% (28% in the four with a halogen), where RPBE erred by 5%. RPBE has no dispersion term, so can put a state that dispersion binds, as it does a large adsorbed molecule, far too high. The methods' agreement is therefore also counted without it."], "members": [{"member": "0", "note": "Its own record lists a doubt.", "r²SCAN+rVV10": 6.78, "rev-vdW-DF2": 7.26, "RPBE": 6.04}, {"member": "1", "note": "Its own record lists a doubt.", "r²SCAN+rVV10": 6.07, "rev-vdW-DF2": 6.32, "RPBE": 4.59}, {"member": "2", "note": "Its own record lists a doubt.", "r²SCAN+rVV10": 5.96, "rev-vdW-DF2": 5.84, "RPBE": 3.9}, {"member": "3", "note": "No minimum of the adsorbed product was found."}], "agreement": {"margin": 0.03, "all methods but RPBE": {"on_each_member's_sign": {"agree": 3, "disagree": 0}, "on_each_pair's_order": {"agree": 3, "disagree": 0}}, "all methods": {"on_each_member's_sign": {"agree": 3, "disagree": 0}, "on_each_pair's_order": {"agree": 3, "disagree": 0}}, "rev-vdW-DF2 against r²SCAN+rVV10": {"on_each_member's_sign": {"agree": 3, "disagree": 0}, "on_each_pair's_order": {"agree": 3, "disagree": 0}, "mean_difference": 0.203, "mean_absolute_difference_as_percent_of_the_mean_size": 4.5, "mean_absolute_difference_in_changes_between_members_as_percent_of_their_mean_size": 73.2}, "RPBE against r²SCAN+rVV10": {"on_each_member's_sign": {"agree": 3, "disagree": 0}, "on_each_pair's_order": {"agree": 3, "disagree": 0}, "mean_difference": -1.43, "mean_absolute_difference_as_percent_of_the_mean_size": 22.8, "mean_absolute_difference_in_changes_between_members_as_percent_of_their_mean_size": 161.0}}}, {"quantity": "the reaction energy, to the product in the gas, in eV", "methods_and_checks": ["Plane-wave PAW DFT on slabs in the DFT code, with no zero-point terms. A learned potential proposed the structures, r²SCAN+rVV10 converged them, and any other method is a single point on those. This sort of step hasn't been checked against measurements. In a related check of 14 measured bonds of H, O, Cl and I atoms to metals, r²SCAN+rVV10 overbound by a mean 12% (28% in the four with a halogen), where RPBE erred by 5%. RPBE has no dispersion term, so can put a state that dispersion binds, as it does a large adsorbed molecule, far too high. The methods' agreement is therefore also counted without it."], "members": [{"member": "0", "note": "Its own record lists a doubt.", "r²SCAN+rVV10": 6.73, "rev-vdW-DF2": 7.18, "RPBE": 5.59}, {"member": "1", "note": "Its own record lists a doubt.", "r²SCAN+rVV10": 6.33, "rev-vdW-DF2": 6.52, "RPBE": 4.92}, {"member": "2", "note": "Its own record lists a doubt. It counts from a form of the surface 0.12 eV below the prepared one.", "r²SCAN+rVV10": 6.97, "rev-vdW-DF2": 6.81, "RPBE": 4.81}, {"member": "3", "note": "Its value was withheld."}], "agreement": {"margin": 0.03, "all methods but RPBE": {"on_each_member's_sign": {"agree": 3, "disagree": 0}, "on_each_pair's_order": {"agree": 2, "disagree": 1}}, "all methods": {"on_each_member's_sign": {"agree": 3, "disagree": 0}, "on_each_pair's_order": {"agree": 1, "disagree": 2}}, "rev-vdW-DF2 against r²SCAN+rVV10": {"on_each_member's_sign": {"agree": 3, "disagree": 0}, "on_each_pair's_order": {"agree": 2, "disagree": 1}, "mean_difference": 0.16, "mean_absolute_difference_as_percent_of_the_mean_size": 4.0, "mean_absolute_difference_in_changes_between_members_as_percent_of_their_mean_size": 95.3}, "RPBE against r²SCAN+rVV10": {"on_each_member's_sign": {"agree": 3, "disagree": 0}, "on_each_pair's_order": {"agree": 1, "disagree": 2}, "mean_difference": -1.57, "mean_absolute_difference_as_percent_of_the_mean_size": 23.5, "mean_absolute_difference_in_changes_between_members_as_percent_of_their_mean_size": 159.4}}}]}